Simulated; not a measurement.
{"material": "amorphous Sn₆₆Ga₃₄ oxide", "family": "amorphous oxide semiconductors", "design": {"base": "Sn", "second": "Ga", "second_percent": 34, "third": null, "third_percent": 0, "fourth": null, "fourth_percent": 0}, "nominal_atomic_percent": {"Ga": 12.01, "O": 64.66, "Sn": 23.32}, "method": "One cell of this glass, which learned potentials quenched from the melt and DFT then relaxed. One cell's values scatter about the glass's. Springs kept the hot anions from pairing. So fast a quench leaves more disorder than a real glass has, and the composition may really crystallise or unmix. VASP then calculated the cells in r²SCAN+rVV10 at one k-point, without spin. A cell counts as relaxed if no force is over 0.15 eV/Å. A learned potential proposes how the ions follow a strain or a field, and directions in which it slides are pinned. That can leave one cell's modulus a fifth too high. The moduli are Voigt's averages, an upper bound. Neighbours are counted within 1.32 times the cation's usual distance to its three nearest anions, and their means are over the cations. The mean bond length averages each kind of bond's median. The formation energy is from the elements' crystals and molecules, whose runs had their own cutoff and k-meshes, with no correction. The electrons' responses are plain r²SCAN's. ε∞ is from our DFT code, by perturbation theory on a 3×3×3 mesh, with the cells as VASP had relaxed them. The ions' part of κ is VASP's, with Born charges from a finite field at one k-point. The spectrum is VASP's, of independent electrons on a 3×3×3 mesh, with the empty bands raised by HSE06's shift. Tauc's line is fitted where α is 30,000 to 200,000 per cm, and no gap is given where it ends well below the cells' lowest transitions. The index is at 633 nm, from our DFT code's ε∞, with that spectrum's dispersion.", "check_against_measurements": {"summary": "Against measurements on dense films and bulk glasses of oxides and oxynitrides, this method's mean error, and its root-mean-square error in a change, were: density 1% low and 5% (45 cases); Young's modulus 18% low and 21% (29 cases); index 1% high and 3% (34 cases); dielectric constant κ 3% low and 37% (76 cases); Tauc gap 13% low and 23% (31 cases, and 1 with no value). Over amorphous materials of all sorts, they were 1% high and 2% for 50 bond lengths, and 1% high and 13% for 53 coordination numbers. No formation energy or thermal conductivity was compared. Those cases had ε∞ from VASP's finite field at one k-point, so the index and κ with our DFT code's ε∞ haven't been compared with measurements.", "properties": {"density": {"bar": "met", "least_change_taken_as_resolved": "12%"}, "Young's modulus": {"bar": "missed, with an error in a change of 21% (23% among films), against a bar of 11% and 64% for predicting no change", "least_change_taken_as_resolved": "26%"}, "refractive index": {"bar": "missed, with an error in a change of 4.1% among films, against a bar of 3.5% and 19% for predicting no change", "least_change_taken_as_resolved": "7%"}, "dielectric constant κ": {"bar": "missed, with an error in a change of 37% (45% among films), against a bar of 15% and 90% for predicting no change", "least_change_taken_as_resolved": "57%"}, "mean bond length": {"bar": "missed, with an error in a change of 2.7% among films, against a bar of 2% and 22% for predicting no change", "least_change_taken_as_resolved": "4%"}, "mean coordination number": {"bar": "missed, with an error in a change of 13% (15% among films), against a bar of 10% and 69% for predicting no change", "least_change_taken_as_resolved": "17%"}}}, "atoms_in_the_cell": {"Ga": 12, "O": 66, "Sn": 24}, "density_g_per_cm3": 5.878, "youngs_modulus_gpa": 106.156, "mean_coordination": 5.417, "mean_bond_length_angstrom": 2.009, "formation_energy_ev_per_atom": -1.79, "static_dielectric_constant": 11.875, "refractive_index": 2.026, "bulk_modulus_gpa": 95.935, "shear_modulus_gpa": 40.346, "electronic_dielectric_constant": 3.925, "hse06_gap_between_levels_at_gamma_ev": 2.358, "failures": [], "structure_from_the_learned_potential": {"cubic_cell_side_angstrom": 11.052, "positions_angstrom": {"Ga": [[9.99, 1.161, 2.794], [7.888, 8.224, 3.337], [4.972, 3.523, 3.866], [0.921, 0.871, 0.394], [3.263, 8.052, 1.064], [7.722, 4.947, 6.489], [4.88, 8.928, 3.938], [0.975, 6.755, 10.572], [4.411, 3.753, 7.295], [8.245, 4.056, 3.739], [0.786, 3.321, 3.797], [1.313, 4.726, 6.598]], "O": [[0.169, 7.938, 4.055], [0.302, 10.858, 2.002], [8.167, 3.567, 1.815], [0.282, 4.233, 8.108], [5.572, 9.757, 8.911], [1.738, 1.662, 3.818], [0.91, 0.405, 7.385], [8.318, 8.774, 10.745], [6.037, 6.885, 9.82], [10.817, 2.056, 1.282], [4.56, 7.409, 7.502], [0.89, 3.202, 5.617], [5.855, 1.085, 1.201], [1.129, 1.987, 9.938], [5.845, 7.259, 4.413], [5.468, 9.521, 5.781], [4.637, 2.872, 5.575], [6.092, 3.254, 10.901], [2.231, 5.849, 9.365], [3.946, 5.33, 3.72], [1.171, 4.341, 2.387], [7.46, 0.29, 4.819], [2.288, 8.905, 7.352], [7.013, 0.416, 7.234], [3.395, 7.968, 4.993], [2.941, 3.667, 0.09], [2.128, 6.563, 1.06], [4.569, 7.967, 2.291], [5.858, 5.154, 6.483], [7.385, 6.993, 2.038], [8.018, 8.677, 7.613], [6.576, 9.461, 3.159], [4.74, 5.577, 0.95], [4.138, 1.21, 9.92], [7.933, 3.309, 5.567], [3.947, 3.112, 2.378], [8.499, 8.438, 5.05], [0.14, 4.958, 10.609], [4.747, 4.781, 8.973], [1.792, 10.305, 4.763], [8.338, 0.794, 2.008], [8.394, 5.899, 10.308], [0.741, 6.372, 5.96], [7.757, 4.196, 8.348], [9.143, 5.983, 7.355], [2.767, 2.945, 8.088], [2.185, 9.162, 2.12], [1.328, 10.529, 9.831], [10.192, 0.598, 4.534], [10.973, 7.957, 0.519], [9.195, 3.28, 10.517], [9.85, 5.825, 1.872], [2.67, 0.889, 1.131], [3.412, 8.226, 10.303], [7.449, 0.804, 10.019], [9.25, 8.736, 2.242], [5.758, 2.505, 7.77], [0.146, 7.526, 9.079], [10.822, 8.828, 6.58], [3.913, 0.259, 7.564], [6.442, 4.659, 3.539], [10.018, 3.186, 3.404], [6.226, 2.117, 3.8], [8.68, 5.665, 4.836], [3.148, 5.096, 6.589], [4.393, 10.725, 3.429]], "Sn": [[9.598, 4.765, 9.058], [2.407, 0.989, 8.696], [0.787, 0.942, 5.491], [0.172, 8.839, 2.281], [9.851, 7.058, 5.787], [6.524, 1.916, 5.868], [7.095, 8.518, 9.317], [2.991, 4.867, 1.772], [5.856, 0.823, 8.872], [4.48, 6.32, 5.615], [2.493, 11.038, 2.926], [6.511, 0.36, 2.957], [7.451, 9.832, 6.11], [7.692, 2.081, 0.463], [1.704, 3.9, 9.581], [4.054, 6.635, 9.31], [4.25, 9.379, 7.342], [10.14, 3.991, 1.245], [4.277, 2.183, 0.615], [0.592, 9.289, 8.411], [1.508, 8.38, 5.477], [8.994, 7.234, 0.761], [5.645, 6.245, 2.599], [6.576, 4.866, 9.844]]}}, "structure_relaxed_by_dft": {"cubic_cell_side_angstrom": 11.024, "positions_angstrom": {"Ga": [[9.969, 1.149, 2.797], [7.846, 8.149, 3.367], [4.96, 3.502, 3.853], [0.907, 0.84, 0.377], [3.245, 8.058, 1.037], [7.706, 4.941, 6.473], [4.867, 8.912, 3.911], [0.971, 6.751, 10.524], [4.401, 3.743, 7.268], [8.228, 4.044, 3.725], [0.79, 3.315, 3.789], [1.311, 4.713, 6.599]], "O": [[0.18, 7.902, 4.062], [0.295, 10.822, 2.018], [8.149, 3.561, 1.801], [0.249, 4.204, 8.085], [5.543, 9.752, 8.906], [1.729, 1.656, 3.81], [0.887, 0.391, 7.388], [8.285, 8.79, 10.772], [6.009, 6.896, 9.787], [10.781, 2.041, 1.264], [4.548, 7.392, 7.46], [0.88, 3.185, 5.621], [5.842, 1.054, 1.188], [1.117, 1.986, 9.903], [5.855, 7.24, 4.379], [5.472, 9.488, 5.776], [4.611, 2.83, 5.554], [6.073, 3.205, 10.85], [2.208, 5.837, 9.3], [3.927, 5.329, 3.679], [1.168, 4.323, 2.361], [7.458, 0.279, 4.806], [2.279, 8.867, 7.365], [7.016, 0.419, 7.227], [3.39, 7.958, 4.964], [2.935, 3.649, 0.073], [2.139, 6.54, 1.038], [4.576, 7.952, 2.244], [5.839, 5.134, 6.446], [7.367, 6.952, 2.015], [8.011, 8.683, 7.639], [6.568, 9.427, 3.13], [4.758, 5.529, 0.899], [4.127, 1.186, 9.884], [7.934, 3.292, 5.561], [3.93, 3.089, 2.365], [8.476, 8.404, 5.073], [0.135, 4.956, 10.584], [4.726, 4.771, 8.948], [1.79, 10.285, 4.777], [8.326, 0.776, 1.993], [8.364, 5.888, 10.312], [0.749, 6.366, 5.972], [7.705, 4.211, 8.344], [9.12, 5.982, 7.348], [2.751, 2.946, 8.049], [2.185, 9.13, 2.147], [1.327, 10.504, 9.838], [10.154, 0.585, 4.551], [10.954, 7.953, 0.525], [9.179, 3.264, 10.476], [9.84, 5.812, 1.882], [2.662, 0.873, 1.127], [3.349, 8.22, 10.235], [7.466, 0.781, 9.982], [9.224, 8.694, 2.284], [5.762, 2.51, 7.755], [0.105, 7.526, 9.049], [10.781, 8.835, 6.566], [3.876, 0.274, 7.495], [6.423, 4.648, 3.521], [9.99, 3.167, 3.408], [6.24, 2.113, 3.775], [8.665, 5.659, 4.81], [3.146, 5.087, 6.543], [4.388, 10.714, 3.428]], "Sn": [[9.552, 4.761, 9.04], [2.404, 0.993, 8.671], [0.779, 0.946, 5.497], [0.169, 8.809, 2.296], [9.838, 7.045, 5.779], [6.518, 1.904, 5.849], [7.079, 8.532, 9.332], [2.989, 4.846, 1.746], [5.861, 0.839, 8.856], [4.475, 6.312, 5.583], [2.487, 11.012, 2.93], [6.515, 0.348, 2.943], [7.45, 9.809, 6.111], [7.691, 2.065, 0.455], [1.683, 3.891, 9.55], [4.03, 6.627, 9.26], [4.238, 9.368, 7.326], [10.129, 3.984, 1.241], [4.262, 2.153, 0.612], [0.57, 9.291, 8.396], [1.507, 8.365, 5.485], [8.98, 7.226, 0.777], [5.628, 6.219, 2.561], [6.529, 4.869, 9.858]]}}, "run_times": ["r²SCAN response to a field in our DFT code, 4 runs (99 to 102 atoms): 26 to 29 s each on one H100."]}